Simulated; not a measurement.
{"formula": "Tm3Fe4Ge4", "space_group": "Immm", "property": "orbital make-up of the electronic states", "method": {"name": "r²SCAN, with Löwdin's projections of the states", "program": "our DFT code", "known_error": "In our tests on 61 crystals, our DFT code and VASP agreed within 0.05 eV on a centre and 1 point on a share nine times in ten, but another choice of orbitals often changes a share by 10 to 60% of itself, and typically moves a centre by 0.1 eV, or by 0.3 for an early metal's d and 0.7 for a metal's p."}, "notes": ["Our DFT code projects the states on free atoms' orbitals, made orthogonal by Löwdin's method, and our own script averages over energy, so counts and shares are approximate.", "A shell's centre is the mean energy of the middle 80% of its filled states, over all its element's atoms, and its marks are the means around their 10% and 90% points. Its count includes its share of the bonds, so a formally empty shell has one too.", "Energies are from the Fermi level, and states are counted down to −12 eV, or −17 for Tm 5d, Ge 4s and Ge 4p. A shell may have gaps between its marks, so its centre is a mean and needn't be a level. Weight in a distant band can pull a mark far out, and the centre too.", "Densities of states are of both spins, and are converged to about 5%, except beside narrow peaks and in dips. Those at the Fermi level are averaged over about 0.1 eV, so beside a steep edge they take in its tail.", "The rest of the states lies in shells that aren't named, such as most elements' outer s, or in no orbital, as between the atoms. Most metals' empty p shells aren't projected on, so their neighbours' counts and shares take in part of that weight.", "The d shell of Tm is wide enough to take in part of the neighbours' states, so its weight in the filled states and at the Fermi level can be too high.", "The remaining notes are on the crystal's structure and ground state.", "Tm is calculated as trivalent, with its 4f electrons held in the core, so their moment and levels are left out. Its PAW file is pslibrary's, regenerated with an added f projector that was set by agreement with VASP.", "r²SCAN puts the magnetic metals Cr, Fe and Co too low in energy beside many of their compounds, so one that has been made can seem unstable, most of all where that element is among its competing phases.", "r²SCAN can give a metal moments that are too large, or that the real one lacks, and can choose the wrong order."], "structure": {"cell": {"a": 4.139, "b": 6.775, "c": 13.409}, "sites": [["Tm", "2a", 0, 0, 0], ["Tm", "4j", 0.5, 0, 0.3725], ["Fe", "8l", 0, 0.3218, 0.3273], ["Ge", "4h", 0, 0.1952, 0.5], ["Ge", "4i", 0, 0, 0.2227]], "relaxed_in": "r²SCAN", "starting_structure": "a calculated one from the Materials Project"}, "values": {"filled_shells": {"Tm 5d": {"electrons_per_atom": 2.3, "centre_eV": -2.85, "lower_mark_eV": -8.2, "upper_mark_eV": -0.5}, "Fe 3d": {"electrons_per_atom": 6.7, "centre_eV": -2.64, "lower_mark_eV": -4.3, "upper_mark_eV": -0.8}, "Ge 4s": {"electrons_per_atom": 1.4, "centre_eV": -9.24, "lower_mark_eV": -10.5, "upper_mark_eV": -5.5}, "Ge 4p": {"electrons_per_atom": 3.2, "centre_eV": -3.17, "lower_mark_eV": -5.5, "upper_mark_eV": -1.2}}, "states_at_the_fermi_level_per_eV_per_atom": 0.55, "mean_states_per_eV_per_atom_in_ranges_from_the_fermi_level": {"−1.5 to 0 eV": 0.71, "−0.3 to 0 eV": 0.49, "0 to 0.3 eV": 0.52, "0 to 1.5 eV": 0.65}, "shares_at_the_fermi_level_percent": {"Fe 3d": 60, "Tm 5d": 23, "Ge 4p": 9, "Ge 4s": 1, "the rest": 7}, "states_at_the_fermi_level_per_eV_per_atom_of_its_element": {"Tm 5d": 0.47, "Fe 3d": 0.9, "Ge 4s": 0.011, "Ge 4p": 0.14}}, "ground_state": {"method": "r²SCAN", "program": "our DFT code", "energy_above_hull_meV_per_atom": 26, "magnetic_order_without_4f_moments": "antiferromagnetic"}, "notes_on_the_results": {"notes": ["Within 1.5 eV of the Fermi level the density of states, per eV and atom and averaged over about 0.1 eV, is highest (1.09) at −1.05 eV. Within 1.5 eV of the Fermi level it is lowest (0.45) at −0.70 eV."]}, "run_times": {"this_property": ["Our DFT code, r²SCAN single point with density of states (22 atoms, 180 k-points, 1,210-point k-mesh for the density of states, spin-polarised): 3.4 min on 16 vCPUs (AMD EPYC)."]}}